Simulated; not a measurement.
{"formula": "Hf2ZrPd3", "space_group": "P4/mmm", "property": "orbital make-up of the electronic states", "method": {"name": "r²SCAN, with Löwdin's projections of the states", "program": "our DFT code", "known_error": "In our tests on 61 crystals, our DFT code and VASP agreed within 0.05 eV on a centre and 1 point on a share nine times in ten, but another choice of orbitals often changes a share by 10 to 60% of itself, and typically moves a centre by 0.1 eV, or by 0.3 for an early metal's d and 0.7 for a metal's p."}, "notes": ["Our DFT code projects the states on free atoms' orbitals, made orthogonal by Löwdin's method, and our own script averages over energy, so counts and shares are approximate.", "A shell's centre is the mean energy of the middle 80% of its filled states, over all its element's atoms, and its marks are the means around their 10% and 90% points. Its count includes its share of the bonds, so a formally empty shell has one too.", "Energies are from the Fermi level, and states are counted down to −12 eV, or −17 for Hf 5d and Zr 4d. A shell may have gaps between its marks, so its centre is a mean and needn't be a level. Weight in a distant band can pull a mark far out, and the centre too.", "Densities of states are of both spins, and are converged to about 5%, except beside narrow peaks and in dips. Those at the Fermi level are averaged over about 0.1 eV, so beside a steep edge they take in its tail.", "The rest of the states lies in shells that aren't named, such as most elements' outer s, or in no orbital, as between the atoms. Most metals' empty p shells aren't projected on, so their neighbours' counts and shares take in part of that weight.", "These states are calculated without spin–orbit coupling, which would split Hf 5d."], "caution": "The crystal's structure or ground state is in some doubt; see the notes after the results.", "structure": {"cell": {"a": 3.327, "c": 9.988}, "sites": [["Hf", "2g", 0, 0, 0.3345], ["Zr", "1a", 0, 0, 0], ["Pd", "1d", 0.5, 0.5, 0.5], ["Pd", "2h", 0.5, 0.5, 0.1898]], "relaxed_in": "r²SCAN", "starting_structure": "a calculated one from the Alexandria database"}, "values": {"filled_shells": {"Hf 5d": {"electrons_per_atom": 2.9, "centre_eV": -2.96, "lower_mark_eV": -5.3, "upper_mark_eV": -0.4}, "Zr 4d": {"electrons_per_atom": 2.9, "centre_eV": -1.91, "lower_mark_eV": -4.6, "upper_mark_eV": -0.2}, "Pd 4d": {"electrons_per_atom": 9.2, "centre_eV": -4.01, "lower_mark_eV": -5.1, "upper_mark_eV": -2.5}}, "states_at_the_fermi_level_per_eV_per_atom": 0.78, "mean_states_per_eV_per_atom_in_ranges_from_the_fermi_level": {"−1.5 to 0 eV": 0.67, "−0.3 to 0 eV": 0.73, "0 to 0.3 eV": 0.91, "0 to 1.5 eV": 0.99}, "shares_at_the_fermi_level_percent": {"Hf 5d": 41, "Zr 4d": 27, "Pd 4d": 15, "the rest": 17}, "states_at_the_fermi_level_per_eV_per_atom_of_its_element": {"Hf 5d": 0.95, "Zr 4d": 1.26, "Pd 4d": 0.24}}, "ground_state": {"method": "r²SCAN", "program": "our DFT code", "energy_above_hull_meV_per_atom": 75, "magnetic_order": "ferromagnetic", "kind_of_order_is_decided_in_this_method": false}, "notes_on_the_results": {"notes": ["Within 1.5 eV of the Fermi level the density of states, per eV and atom and averaged over about 0.1 eV, is highest (1.22) at +0.45 eV. It stays above half of that from −0.97 to +0.97 eV. Within 1.5 eV of the Fermi level it is lowest (0.41) at the lower end of that range.", "The remaining notes are on the crystal's structure and ground state.", "The magnetic order is undecided, since the lowest states are too close to rank with confidence. DFT often gives a metal weak moments that the real one lacks, so this one's may not be real."]}, "run_times": {"this_property": ["Our DFT code, r²SCAN single point with density of states (6 atoms, 484 k-points, 2,800-point k-mesh for the density of states, spin-polarised): 31 s on 16 vCPUs (AMD EPYC)."]}}